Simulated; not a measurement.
{"formula": "Hf2TiInN", "space_group": "P4/mmm", "property": "Bader charges", "method": {"name": "r²SCAN, with Bader's analysis of the density", "program": "our DFT code", "known_error": "In our tests on over 100 crystals, our DFT code's and VASP's mean charges of an element differed by 0.01 e in the median, and by about 0.3 e at most, in perchlorates, where our DFT code's match a calculation with all the electrons."}, "notes": ["A Bader charge is not an oxidation state: in a salt it's usually smaller, and in an alloy it also counts how the atoms share the space.", "Our own script averages the atoms' charges, and gives any maximum of the density on a bond between two like atoms of a non-metal or metalloid to those atoms.", "Electrons between the atoms, as in an electride, count as an atom's unless the density has a maximum there.", "The values leave out spin–orbit coupling.", "The remaining notes are on the crystal's structure and ground state.", "r²SCAN can give a metal moments that are too large, or that the real one lacks, and can choose the wrong order."], "values": {"mean_charges_e": {"Hf": 1.22, "Ti": 1.04, "In": -1.41, "N": -2.08}, "mean_basin_volumes_Å3": {"Hf": 16.0, "Ti": 12.5, "In": 26.8, "N": 12.0}}, "structure": {"cell": {"a": 4.513, "c": 4.092}, "sites": [["Hf", "2e", 0, 0.5, 0.5], ["Ti", "1a", 0, 0, 0], ["In", "1c", 0.5, 0.5, 0], ["N", "1b", 0, 0, 0.5]], "relaxed_in": "r²SCAN", "starting_structure": "a calculated one from the Alexandria database"}, "ground_state": {"method": "r²SCAN", "program": "our DFT code", "energy_above_hull_meV_per_atom": 75, "magnetic_order": "antiferromagnetic"}, "run_times": {"this_property": ["Our DFT code, r²SCAN single point with Bader charges (10 atoms, 512 k-points, spin-polarised): 43 s on 4 vCPUs (AMD EPYC)."]}}